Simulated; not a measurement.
{"formula": "Bi3W2SbO12", "space_group": "P1", "property": "Seebeck coefficient against doping and temperature", "of": {"carriers": "holes"}, "method": {"name": "Boltzmann equation at a constant relaxation time, on HSE06's bands with spin–orbit coupling, as our own script fitted them to its levels and r²SCAN's", "program": "The DFT code and BoltzTraP2 26.3.1", "known_error": "In our only tests with gaps over 1 eV in r²SCAN, on three oxides and TiCoSb, whose gaps reach 2.2 eV, it fell short of all 14 measured coefficients, typically by a third. Our checks add no k-points between the lines that a note describes, so a value can occasionally be off by several times what they show, above all where many bands cross near an edge, as in a supercell."}, "notes": ["Each mass is that of one parabolic band with as many holes and the same conductivity or Seebeck coefficient.", "The values without an axis are for grains of all orientations side by side. In so low a symmetry the axes are the conductivity's principal ones, which are found anew at each doping and temperature.", "While one sign of carrier conducts, the coefficient depends on how the relaxation time changes with energy, and not on its length. The second set of values has scattering in proportion to the density of states, which in doped crystals missed measurements by more, nearly always falling short, and sometimes had the wrong sign.", "The highest power factor is sought among the dopings of 10¹⁷ to 10²¹ per cm³ that give the coefficient the carriers' own sign, and leave the Fermi level within 0.5 eV of the gap.", "Doping only moves the Fermi level in the static crystal's bands, which is crude at 10²¹ per cm³. Phonon drag and polarons are left out, and whether the crystal can be so doped or so heated isn't calculated."], "structure": {"cell": {"a": 5.466, "b": 5.514, "c": 8.752, "alpha": 108.64, "beta": 89.99, "gamma": 90.58}, "sites": [["Bi", "1a", 0, 0, 0], ["Bi", "1a", 0.0536, 0.3608, 0.6887], ["Bi", "1a", 0.5027, 0.8547, 0.6869], ["W", "1a", 0.0215, 0.7261, 0.3414], ["W", "1a", 0.5266, 0.2282, 0.34], ["Sb", "1a", 0.5604, 0.4882, 0.9894], ["O", "1a", 0.1015, 0.9047, 0.556], ["O", "1a", 0.2456, 0.7313, 0.8326], ["O", "1a", 0.2402, 0.4771, 0.3058], ["O", "1a", 0.2977, 0.9818, 0.3031], ["O", "1a", 0.3091, 0.2354, 0.839], ["O", "1a", 0.4478, 0.402, 0.5556], ["O", "1a", 0.5907, 0.2005, 0.1239], ["O", "1a", 0.7489, 0.7153, 0.8455], ["O", "1a", 0.789, 0.0612, 0.3757], ["O", "1a", 0.753, 0.5637, 0.3808], ["O", "1a", 0.7968, 0.2287, 0.8515], ["O", "1a", 0.9534, 0.6885, 0.1253]], "relaxed_in": "r²SCAN", "starting_structure": "a calculated one from the Materials Project"}, "values": {"net_doping_per_cm3": [1e+18, 1e+19, 1e+20, 1e+21], "seebeck_coefficient_microvolt_per_K": {"300 K": [658, 460, 264, 83], "600 K": [718, 520, 321, 123], "900 K": [741, 542, 343, 140]}, "seebeck_coefficient_with_scattering_by_density_of_states_microvolt_per_K": {"300 K": [608, 411, 220, 50], "600 K": [683, 484, 287, 92], "900 K": [714, 516, 317, 116]}, "seebeck_coefficient_by_axis_microvolt_per_K": {"best conducting": {"300 K": [667, 469, 273, 92], "600 K": [727, 528, 330, 131], "900 K": [747, 548, 350, 145]}, "second": {"300 K": [647, 449, 252, 59], "600 K": [697, 498, 299, 96], "900 K": [721, 522, 323, 118]}, "third": {"300 K": [633, 435, 243, 88], "600 K": [716, 518, 321, 131], "900 K": [745, 547, 348, 147]}}, "conductivity_over_relaxation_time_1e18_per_ohm_m_s": {"300 K": [0.0075, 0.075, 0.73, 5.9], "600 K": [0.0054, 0.054, 0.53, 4.4], "900 K": [0.004, 0.04, 0.39, 3.3]}, "conductivity_over_relaxation_time_by_axis_1e18_per_ohm_m_s": {"best conducting": {"300 K": [0.014, 0.14, 1.4, 12], "600 K": [0.011, 0.11, 1.0, 9.0], "900 K": [0.008, 0.08, 0.79, 6.8]}, "second": {"300 K": [0.0066, 0.066, 0.64, 4.6], "600 K": [0.0042, 0.041, 0.4, 3.0], "900 K": [0.0027, 0.027, 0.27, 2.1]}, "third": {"300 K": [0.0023, 0.023, 0.21, 1.5], "600 K": [0.0015, 0.015, 0.14, 1.2], "900 K": [0.0011, 0.011, 0.11, 0.91]}}, "fermi_level_below_the_valence_band_top_eV": {"300 K": [-0.14, -0.08, -0.01, 0.08], "600 K": [-0.33, -0.21, -0.09, 0.05], "900 K": [-0.54, -0.37, -0.18, 0.01]}, "conductivity_mass_in_electron_masses": {"300 K": [3.7, 3.7, 3.8, 4.8], "600 K": [5.2, 5.2, 5.3, 6.4], "900 K": [7.1, 7.1, 7.2, 8.6]}, "seebeck_mass_in_electron_masses": {"300 K": [3.6, 3.6, 3.5, 2.9], "600 K": [2.8, 2.8, 2.8, 2.3], "900 K": [2.3, 2.3, 2.2, 1.8]}, "highest_power_factor_over_relaxation_time_1e10_W_per_m_K2_s": {"300 K": 6.4, "600 K": 8.2, "900 K": 7.4}, "doping_at_that_power_factor_per_cm3": {"300 K": 3e+20, "600 K": 5e+20, "900 K": 5e+20}, "seebeck_coefficient_at_that_power_factor_microvolt_per_K": {"300 K": 173, "600 K": 189, "900 K": 199}, "gap_of_these_bands_eV": 2.72}, "ground_state": {"method": "r²SCAN", "program": "dft", "energy_above_hull_meV_per_atom": 8, "magnetic_order": "none"}, "notes_on_the_results": {"notes": ["The bands are r²SCAN's, corrected by a fit to HSE06's own levels at 40 k-points. Near the edges the fit misses a point that is left out of it by about 1 meV, on average.", "The bands have a gap of 2.72 eV, against a gap of 2.01 eV in r²SCAN with spin–orbit coupling.", "Within 0.3 eV of their top, the valence bands have maxima at a point near k = (0.46, −0.42, 0.69) (2 valleys, in one spin–orbit branch) and at the zone-boundary point k = (0.5, −0.5, 0.5) (one valley, in one spin–orbit branch, 0.02 eV lower). Here k is in the reciprocal axes of the conventional cell. Valleys with a barrier of under 15 meV between them count as one. Where the coupling parts the spins, a valley that is named for a point may lie beside it. Where two bands cross, the interpolation can make the crossing look like a valley.", "The sums count the calculated bands' states within 1.2 eV of the band edges, with BoltzTraP2's limit on the Fermi function's argument (fd._FD_XMAX) set to 60. For the second set, our script finds the mean squared velocity at each energy in bins of 0.005 meV, on up to eight randomly shifted k-meshes.", "BoltzTraP2 interpolated the bands from 1,090 k-points that symmetry leaves distinct, and misses further points near the edges by about 1 meV. The crystal's lattice planes lie up to 8.3 Å apart, so each k-point near a band edge was put on a line of 16 across the zone, at right angles to those planes. As a check, the sums were repeated with lines of half as many, and with a Fourier series that is smoother from one line to the next, each time with other random shifts. That changes the given tables of Seebeck coefficients and conductivities by 1% or less, with a coefficient's size taken as at least 86 μV/K and at most 500.", "The remaining notes are on the crystal's structure and ground state.", "Without spin–orbit coupling, a wide gap in r²SCAN of an oxide of Bi is typically within about 10% of the measured edge of absorption."]}, "run_times": {"this_property": ["r²SCAN+SOC single point with band energies, 9 runs (18 atoms, 36 k-points): from 22 s (bands at 10 k-points) to 1.9 min (bands at 74 k-points) on 16 vCPUs, summing to 7.6 min.", "Gaussian-process model of a hybrid's correction to the bands, 3 runs: 2 to 3 s each on 4 vCPUs (Intel Xeon), summing to 7 s.", "HSE06+SOC single point with band energies, 3 runs (18 atoms, 18 k-points, light settings): from 2.6 min (bands at 9 k-points) to 4.8 min (bands at 12 k-points) on 16 vCPUs, summing to 10 min.", "r²SCAN+SOC single point with band energies, 8 runs (18 atoms, 36 k-points): from 86 s (bands at 91 k-points) to 2.4 min (bands at 92 k-points) on 16 vCPUs (Intel Xeon), summing to 14 min.", "BoltzTraP2, band interpolation and Boltzmann transport, 3 runs (18 atoms, 14 bands): from 29 s to 36 s (both of those: 1,090 irreducible k-points) on 4 vCPUs (AMD EPYC), summing to 1.7 min.", "BoltzTraP2, band interpolation and search for valleys (18 atoms, 14 bands, 363 irreducible k-points): 7 s on 4 vCPUs (AMD EPYC).", "Together these used 8.7 vCPU-hours."]}}